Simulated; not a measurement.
{"formula": "Ti6CoBi2", "space_group": "P-62m", "property": "plasma frequency and Fermi velocity", "method": {"name": "r²SCAN", "program": "The DFT code and BoltzTraP2 26.3.1", "known_error": "In our tests on 28 metals, its plasma frequencies missed the measured ones by 13% in the median and were mostly too high, most of all in the magnets Fe and FeSn, at 1.7 and 2.6 times the measured."}, "notes": ["BoltzTraP2 interpolated the bands from 795 irreducible k-points. The sums over the Fermi surface are at 300 K, without spin–orbit coupling, averaged over magnetic domains. The plasma frequency is Drude's, unscreened. All electrons are taken to have one mean free path λ, which isn't calculated. Correlations that make electrons heavier are left out.", "These are the figures of the magnetic order that is given, and can change much with that order.", "The remaining notes are on the crystal's structure and ground state.", "r²SCAN puts the magnetic metals Cr, Fe and Co too low in energy beside many of their compounds, so one that has been made can seem unstable, most of all where that element is among its competing phases.", "r²SCAN can give a metal moments that are too large, or that the real one lacks, and can choose the wrong order."], "caution": "The crystal's structure or ground state is in some doubt; see the notes after the results.", "structure": {"cell": {"a": 7.389, "c": 3.49}, "sites": [["Ti", "3f", 0.378, 0, 0], ["Ti", "3g", 0.7702, 0, 0.5], ["Co", "1a", 0, 0, 0], ["Bi", "2d", "1/3", "2/3", 0.5]], "relaxed_in": "r²SCAN", "starting_structure": "a calculated one from the Alexandria database"}, "values": {"plasma_frequency_eV": 0.91, "rms_fermi_velocity_1e5_m_per_s": 1.1, "resistivity_times_mean_free_path_1e-16_ohm_m2": 71.6, "lowest_plasma_frequency_eV": 0.73, "highest_plasma_frequency_eV": 1.19, "resistivity_times_mean_free_path_along_best_axis_1e-16_ohm_m2": 44.2, "resistivity_times_mean_free_path_along_worst_axis_1e-16_ohm_m2": 104}, "ground_state": {"method": "r²SCAN", "program": "dft", "energy_above_hull_meV_per_atom": 35, "magnetic_order": "antiferromagnetic"}, "notes_on_the_results": {"notes": ["The plasma frequency is 0.73 eV in the ab plane and 1.19 along c, with a root mean square of 0.91. On their own k-mesh, these sums have 0.48 states per eV and atom at the Fermi level.", "The resistivity times λ is 104 × 10⁻¹⁶ Ω m² in the ab plane and 44.2 along c, with a harmonic mean of 71.6.", "The remaining notes are on the crystal's structure and ground state.", "In its magnetic order, a distortion strains the crystal by up to 0.3% and shifts atoms by up to 0.02 Å, which is averaged out in the structure that is given."]}, "run_times": {"this_property": ["r²SCAN single point with band energies, 8 runs (18 atoms, 256 k-points, spin-polarised): from 73 s (bands at 48 k-points) to 6.9 min (bands at 320 k-points) on 16 vCPUs, summing to 27 min.", "BoltzTraP2, band interpolation and Boltzmann transport, 4 runs (18 atoms, 22 bands): from 7 s (129 irreducible k-points) to 12 s (795 irreducible k-points) on 4 vCPUs (AMD EPYC), summing to 36 s.", "Together these used 7.2 vCPU-hours."]}}